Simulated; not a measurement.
{"formula": "Sc6CP2Se3", "space_group": "C2/m", "property": "surface energy and work function", "of": {"face": "(1 1 -2)", "termination": "Sc, with Sc4CP2Se3 at 0.22 Å beneath it as cut"}, "method": {"name": "r²SCAN on a slab", "program": "dft", "known_error": "In our r²SCAN tests, work functions were 0.2 eV too low on average and up to 0.7 (37 faces of 16 crystals), and five elements' mean surface energies within 21% of measurement; compounds' are untested."}, "notes": ["The surface stress is rough: in our test on one face of a metal, it went from 0.8 to 1.9 N/m with the mesh and the thickness.", "The cut breaks 16.6 Sc–Sc (3.15 to 3.69 Å), 7.1 Sc–Se (2.72 to 2.88 Å), 4.7 Sc–P (2.59 to 2.60 Å) and 2.4 Sc–C (2.42 Å) bonds per nm², for the two new faces together.", "The slab is bare and stoichiometric. A learned potential (PET-OMat) chose its cut and starting positions, from which r²SCAN relaxed it. A reconstruction may have been missed, and no other thickness was tried."], "structure": {"cell": {"a": 16.459, "b": 3.688, "c": 7.584, "beta": 104.47}, "sites": [["Sc", "4i", 0.1446, 0, 0.0816], ["Sc", "4i", 0.1686, 0, 0.5711], ["Sc", "4i", 0.498, 0, 0.7913], ["C", "2a", 0, 0, 0], ["P", "4i", 0.3343, 0, 0.6694], ["Se", "2c", 0, 0, 0.5], ["Se", "4i", 0.3308, 0, 0.1641]], "relaxed_in": "r²SCAN", "starting_structure": "a calculated one from the Alexandria database", "slab": {"atoms": 48, "thickness_A": 10.6, "surface_cell": {"a": 8.43, "b": 10.58, "gamma": 70.9}}}, "values": {"surface_energy_J_per_m2": 0.69, "work_function_eV": 3.45, "tensile_surface_stress_averaged_over_directions_N_per_m": 1.6, "outer_atoms_move_out_from_slab_middle_A": {"Sc": -0.36}}, "ground_state": {"method": "r²SCAN", "program": "dft", "energy_above_hull_meV_per_atom": 19, "magnetic_order": "none"}, "run_times": {"this_property": ["The learned potential PET-OMat, first guess at the structure, which DFT may not use (12 atoms): 8 s on 4 vCPUs (AMD EPYC).", "The learned potential PET-OMat, screening and relaxations of candidate slabs, 3 runs (at most 112 atoms): from 50 s (1 face) to 4.3 min (16 faces) on 16 vCPUs, summing to 6.0 min.", "r²SCAN relaxation in a fixed cell, 4 runs (cell with vacuum): from 36 s (24 atoms, 50 k-points, 5 steps) to 2.3 min (48 atoms, 25 k-points, 5 steps) on 16 vCPUs (Intel Xeon), summing to 6.3 min.", "r²SCAN single point, 8 runs: from 29 s (12 atoms, 1,080 k-points) to 3.0 min (48 atoms, 56 k-points, cell with vacuum) on 16 vCPUs, summing to 12 min.", "Together these used 6.6 vCPU-hours.", "These runs were for 4 cuts of its faces together."]}}